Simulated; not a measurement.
{"material": "amorphous SiO₂/largely crystalline HfO₂ with an oxide layer of 75% Nb and 25% Y", "family": "dipole layers between amorphous silica and largely crystalline hafnia", "design": {"dopant": "Y", "codopant": "Nb", "share": 75}, "added_cations_1e14_per_cm2": {"Nb": 5.44, "Y": 1.81}, "method": "Learned potentials made this structure. NEP89 quenched the two films, and PET-MAD relaxed them, and then, with every mass set to 25 u, melted the middle of the stack at 5000 K, held it at 3200 K for 4.5 ps, cooled it to 1400 K in 9 ps and then to 100 K, and relaxed it. r²SCAN at 500 eV (PAW, Γ point, dipole correction) then relaxed it for up to 12 steps, towards 0.12 eV/Å. Atoms tagged 0 stayed where the potentials put them, and those tagged 2 moved as one body. The undoped stacks' and crystalline oxides' values were calculated beforehand in the DFT code, with the same PAW files. A threshold shift is the vacuum step of a blank, which is the same stack with a layer of HfO₂, less this stack's.", "check_against_measurements": "This method missed its check: for six elements, differences between mean shifts were 0.32 V off, where 0.25 was allowed and predicting no change gives 0.44. That supports a large change's direction, and not its size. The other quantities are unchecked. No measured shift was compared for Nb. Measured with Y alone, in other stacks: −0.14 V for 0.1 nm of its oxide, and −0.22 V for 0.7 nm (Zheng et al., IEEE Transactions on Electron Devices, 2022).", "limits": "There is no silicon channel, gate metal or fixed charge, and the layer was put at the interface by hand. The potentials have no explicit long-range electrostatics. PET-MAD's energies favour large dipoles more than r²SCAN's do, so it probably exaggerates differences between layers. The slab's free faces can set its gap. The melt's height is fixed by an assumed volume for each oxide, which the added thickness mostly repeats.", "note": "This is one small glass. Its step scatters from glass to glass by 0.6 to 1.2 V, depending on the layer, so only the mean of many is a prediction. A state's shares are as the DFT code divides it among the atoms, and another division would give other shares.", "zero_of_the_shifts": "The blank only adds HfO₂ to HfO₂, which should shift nothing, yet its vacuum step lies 0.26 ± 0.05 V from that of the stack with no layer, for an unknown cause. So the zero of these shifts is unsure by about that much, and those from the blank were mostly more negative than the measured ones. This layer's mean shift is negative from the blank and positive from the stack with no layer, so the calculation doesn't show which way it moves a threshold.", "threshold_shift_of_all_cells_V": {"mean": -0.268, "standard_error": 0.062, "cells": 126, "mean_from_the_stack_with_no_layer": 0.007}, "r2SCAN": {"vacuum_step_hafnia_less_silica_eV": -1.965, "slab_gap_eV": 2.82, "highest_filled_state_shares": {"O": 0.95, "Si": 0.03, "Hf": 0.0, "Y": 0.01, "Nb": 0.0}, "lowest_empty_state_shares": {"O": 0.31, "Si": 0.0, "Hf": 0.05, "Y": 0.0, "Nb": 0.64}, "threshold_shift_V": 0.135, "largest_force_left_eV_per_angstrom": 0.095, "dopants": {"Nb": {"effective_coordination_number": 5.03, "oxygen_bond_angstrom": 1.954, "share_of_its_oxygens_on_Si": 0.15, "share_of_its_oxygens_on_Hf": 0.65}, "Y": {"effective_coordination_number": 4.93, "oxygen_bond_angstrom": 2.212, "share_of_its_oxygens_on_Si": 0.75, "share_of_its_oxygens_on_Hf": 0.12}}, "Si_O_Si_bridges": 42, "oxygens_on_one_Si": 12, "O_O_bonds": 0}, "structure_from_the_learned_potentials": {"cell_angstrom": [10.5, 10.5, 30.0], "elements": "O O Si O O Si O O O O Si Si O Si O O Si Si Si O Si O O O Si Si O O O O Si Si O O O O Si O O O O O Si O Si Si O Si O O O O Si O O O O O O O O Si O Si Si Si O O Si O O O O O Hf O O O O O O Hf Hf Hf Hf O Hf Hf O O O O O O O Hf O Hf O O O O O O Hf O Hf Hf O O Hf O Hf O O O O O Hf Hf Hf O O Hf O O O Hf O O O Hf Hf O O Hf O O O O Hf Hf O O Y Nb Nb Nb O O O O O O O Nb O O O O Nb O Y O O O O O O Nb", "tags": "10011100110111100111001010010100011010000001010000110001011001111111010121122121211112211111222221211221122211222122111111112222111221221211222211111111111111111111111111", "positions_angstrom": [[0.044, 5.563, 11.476], [4.109, 6.675, 7.601], [1.584, 4.051, 8.125], [9.139, 7.858, 11.828], [6.127, 4.019, 11.209], [1.59, 5.488, 10.944], [2.352, 7.379, 5.848], [8.678, 5.124, 7.742], [2.446, 0.799, 10.211], [8.225, 3.617, 9.672], [1.629, 8.667, 6.569], [0.96, 1.523, 13.839], [2.097, 7.004, 10.436], [1.042, 8.03, 9.619], [7.812, 9.979, 12.699], [1.655, 8.47, 8.195], [7.398, 9.168, 8.658], [2.638, 8.051, 17.46], [7.79, 8.756, 11.603], [4.088, 3.145, 12.722], [3.836, 0.393, 6.426], [2.869, 3.189, 7.657], [3.728, 8.035, 18.734], [0.127, 3.354, 7.96], [2.819, 3.959, 13.345], [7.943, 5.652, 6.378], [7.91, 9.407, 5.558], [10.197, 7.132, 9.528], [6.96, 10.434, 7.737], [0.718, 9.375, 10.445], [5.672, 6.67, 8.021], [6.789, 10.482, 6.117], [5.194, 10.15, 5.876], [2.61, 9.404, 12.173], [6.504, 7.854, 11.746], [5.534, 3.272, 6.783], [9.43, 6.584, 10.869], [0.074, 8.82, 6.081], [6.182, 8.06, 8.717], [6.534, 6.389, 6.69], [7.602, 4.289, 5.505], [2.514, 9.981, 6.174], [3.943, 3.288, 6.427], [4.65, 9.836, 10.201], [9.007, 8.393, 6.283], [6.416, 0.218, 13.233], [3.984, 0.674, 8.032], [2.973, 6.073, 6.595], [8.116, 2.613, 7.408], [3.692, 1.853, 5.672], [1.483, 3.045, 13.55], [1.731, 4.424, 9.723], [9.042, 3.619, 8.256], [3.614, 4.779, 5.773], [7.008, 1.477, 5.472], [3.896, 7.309, 13.91], [8.846, 6.849, 5.73], [2.503, 5.104, 12.217], [10.05, 1.168, 14.503], [8.65, 8.45, 7.882], [5.913, 5.393, 8.989], [3.992, 0.68, 9.668], [7.861, 9.516, 10.143], [1.677, 10.379, 11.297], [5.27, 2.694, 11.666], [7.036, 4.727, 10.069], [7.997, 5.931, 10.564], [4.715, 2.025, 10.292], [7.038, 2.917, 6.242], [5.904, 5.131, 14.865], [1.665, 5.462, 7.346], [6.212, 1.638, 12.463], [0.382, 6.107, 24.521], [6.749, 9.572, 20.628], [2.101, 4.276, 20.453], [8.023, 7.848, 22.513], [5.302, 0.853, 22.708], [8.678, 2.554, 20.866], [8.067, 2.596, 24.467], [1.342, 2.452, 20.536], [0.377, 2.607, 24.527], [7.966, 4.474, 20.41], [2.438, 7.867, 20.446], [5.214, 6.015, 19.338], [1.847, 4.487, 16.638], [0.375, 9.61, 24.528], [6.775, 4.347, 24.094], [5.315, 9.73, 19.241], [1.314, 9.598, 20.369], [6.004, 2.773, 17.566], [9.065, 7.816, 18.708], [6.986, 0.538, 14.749], [8.023, 4.345, 22.509], [8.067, 9.593, 24.473], [5.302, 4.352, 22.704], [1.524, 7.858, 24.099], [0.052, 0.855, 22.71], [10.279, 9.671, 18.744], [2.772, 7.864, 22.512], [8.937, 0.707, 18.874], [8.014, 8.377, 15.029], [8.022, 0.844, 22.515], [5.302, 7.856, 22.706], [6.319, 7.845, 18.834], [9.485, 9.731, 14.825], [0.05, 7.857, 22.712], [4.187, 2.603, 22.994], [6.773, 7.848, 24.097], [2.151, 0.846, 14.828], [5.225, 5.35, 17.343], [1.522, 0.857, 24.102], [8.072, 6.092, 24.468], [9.438, 2.602, 22.996], [3.928, 9.622, 20.822], [5.626, 2.601, 24.521], [2.818, 9.609, 24.472], [6.49, 10.151, 17.439], [3.95, 2.407, 20.818], [10.364, 5.974, 18.579], [7.59, 8.11, 16.852], [7.868, 7.816, 20.398], [0.627, 8.875, 14.46], [9.425, 9.522, 16.857], [2.437, 0.813, 20.34], [2.773, 4.356, 22.508], [2.823, 6.108, 24.463], [2.82, 2.611, 24.47], [9.44, 6.102, 22.995], [1.29, 6.209, 20.378], [9.208, 9.599, 20.77], [3.75, 4.475, 19.363], [9.436, 9.604, 22.999], [6.771, 0.848, 24.099], [3.965, 6.455, 20.869], [5.629, 6.101, 24.518], [4.19, 6.104, 22.99], [3.869, 0.793, 18.73], [0.052, 4.352, 22.71], [8.926, 4.642, 18.725], [7.431, 2.915, 15.745], [1.527, 4.355, 24.097], [4.185, 9.605, 22.997], [5.625, 9.601, 24.525], [2.773, 0.862, 22.515], [2.727, 9.247, 14.33], [6.264, 1.232, 16.338], [2.496, 1.25, 16.831], [4.714, 2.78, 19.038], [4.494, 1.138, 16.006], [9.197, 6.14, 20.872], [3.334, 2.894, 17.568], [6.212, 1.253, 19.709], [5.593, 7.723, 16.093], [7.827, 6.055, 16.729], [6.712, 6.167, 20.665], [7.935, 0.806, 20.399], [1.229, 7.946, 18.31], [3.071, 4.645, 14.835], [0.916, 0.821, 12.361], [2.828, 9.397, 16.61], [6.783, 4.532, 16.42], [1.275, 2.589, 16.365], [4.492, 8.333, 11.669], [5.083, 9.838, 13.271], [6.116, 4.061, 19.659], [1.292, 4.478, 18.598], [0.294, 5.653, 16.668], [2.903, 6.661, 16.62], [1.337, 0.547, 18.22], [4.559, 6.424, 15.38]]}, "structure_after_r2SCAN": {"cell_angstrom": [10.5, 10.5, 30.0], "elements": "O O Si O O Si O O O O Si Si O Si O O Si Si Si O Si O O O Si Si O O O O Si Si O O O O Si O O O O O Si O Si Si O Si O O O O Si O O O O O O O O Si O Si Si Si O O Si O O O O O Hf O O O O O O Hf Hf Hf Hf O Hf Hf O O O O O O O Hf O Hf O O O O O O Hf O Hf Hf O O Hf O Hf O O O O O Hf Hf Hf O O Hf O O O Hf O O O Hf Hf O O Hf O O O O Hf Hf O O Y Nb Nb Nb O O O O O O O Nb O O O O Nb O Y O O O O O O Nb", "tags": "10011100110111100111001010010100011010000001010000110001011001111111010121122121211112211111222221211221122211222122111111112222111221221211222211111111111111111111111111", "positions_angstrom": [[0.067, 5.629, 11.486], [4.109, 6.675, 7.601], [1.584, 4.051, 8.125], [9.116, 7.901, 11.862], [6.128, 4.086, 11.213], [1.594, 5.56, 10.899], [2.352, 7.379, 5.848], [8.678, 5.124, 7.742], [2.436, 0.844, 10.108], [8.227, 3.642, 9.676], [1.629, 8.667, 6.569], [0.909, 1.707, 13.669], [2.073, 7.081, 10.399], [0.995, 8.083, 9.603], [7.794, 10.071, 12.656], [1.655, 8.47, 8.195], [7.398, 9.168, 8.658], [2.484, 8.294, 17.271], [7.771, 8.797, 11.606], [4.081, 3.206, 12.695], [3.836, 0.393, 6.426], [2.869, 3.189, 7.657], [3.535, 8.249, 18.576], [0.127, 3.354, 7.96], [2.826, 4.082, 13.249], [7.943, 5.652, 6.378], [7.91, 9.407, 5.558], [10.156, 7.179, 9.543], [6.96, 10.434, 7.737], [0.659, 9.446, 10.397], [5.672, 6.67, 8.021], [6.789, 10.482, 6.117], [5.194, 10.15, 5.876], [2.602, 9.519, 12.072], [6.472, 7.92, 11.762], [5.534, 3.272, 6.783], [9.422, 6.628, 10.898], [0.074, 8.82, 6.081], [6.182, 8.06, 8.717], [6.534, 6.389, 6.69], [7.602, 4.289, 5.505], [2.514, 9.981, 6.174], [3.943, 3.288, 6.427], [4.72, 9.968, 10.225], [9.007, 8.393, 6.283], [6.383, 0.318, 13.164], [3.984, 0.674, 8.032], [2.973, 6.073, 6.595], [8.116, 2.613, 7.408], [3.692, 1.853, 5.672], [1.445, 3.223, 13.377], [1.72, 4.461, 9.715], [9.042, 3.619, 8.256], [3.614, 4.779, 5.773], [7.008, 1.477, 5.472], [3.824, 7.448, 13.762], [8.846, 6.849, 5.73], [2.593, 5.227, 12.116], [9.98, 1.371, 14.299], [8.65, 8.45, 7.882], [5.913, 5.393, 8.989], [4.003, 0.76, 9.646], [7.87, 9.52, 10.138], [1.643, 10.465, 11.198], [5.242, 2.777, 11.607], [7.05, 4.758, 10.064], [7.996, 5.965, 10.583], [4.661, 2.15, 10.23], [7.038, 2.917, 6.242], [5.879, 5.348, 14.756], [1.665, 5.462, 7.346], [6.188, 1.694, 12.341], [0.094, 6.419, 24.303], [6.518, 9.88, 20.427], [1.917, 4.585, 20.202], [7.734, 8.16, 22.294], [5.014, 1.164, 22.49], [8.434, 2.86, 20.652], [7.779, 2.908, 24.249], [1.131, 2.765, 20.29], [0.089, 2.919, 24.308], [7.725, 4.781, 20.196], [2.166, 8.136, 20.228], [4.981, 6.347, 19.14], [1.698, 4.68, 16.433], [0.087, 9.921, 24.31], [6.486, 4.659, 23.876], [5.105, 10.022, 19.041], [1.077, 9.882, 20.156], [5.845, 3.07, 17.377], [8.882, 8.124, 18.501], [6.956, 0.747, 14.651], [7.734, 4.657, 22.291], [7.779, 9.905, 24.255], [5.014, 4.664, 22.486], [1.236, 8.17, 23.88], [-0.236, 1.167, 22.492], [10.077, 9.982, 18.516], [2.484, 8.176, 22.294], [8.728, 1.011, 18.656], [7.99, 8.54, 14.841], [7.734, 1.156, 22.296], [5.014, 8.168, 22.488], [6.116, 8.145, 18.644], [9.443, 9.926, 14.595], [-0.238, 8.169, 22.494], [3.898, 2.915, 22.775], [6.485, 8.16, 23.879], [2.109, 1.067, 14.666], [5.19, 5.647, 17.183], [1.234, 1.169, 23.884], [7.784, 6.404, 24.249], [9.15, 2.914, 22.778], [3.686, 9.94, 20.602], [5.338, 2.913, 24.303], [2.53, 9.921, 24.254], [6.345, 10.431, 17.299], [3.694, 2.754, 20.589], [10.12, 6.22, 18.237], [7.461, 8.413, 16.636], [7.642, 8.115, 20.172], [0.641, 9.148, 14.359], [9.293, 9.839, 16.639], [2.201, 1.11, 20.11], [2.485, 4.667, 22.29], [2.535, 6.419, 24.244], [2.532, 2.922, 24.252], [9.152, 6.413, 22.777], [1.027, 6.49, 20.118], [8.958, 9.913, 20.567], [3.523, 4.799, 19.037], [9.148, 9.916, 22.781], [6.483, 1.159, 23.881], [3.67, 6.687, 20.675], [5.341, 6.413, 24.3], [3.902, 6.416, 22.772], [3.669, 1.104, 18.513], [-0.236, 4.664, 22.492], [8.634, 4.916, 18.468], [7.42, 3.174, 15.671], [1.239, 4.667, 23.878], [3.897, 9.917, 22.779], [5.336, 9.912, 24.307], [2.485, 1.173, 22.297], [2.797, 9.476, 14.215], [6.194, 1.508, 16.191], [2.381, 1.487, 16.645], [4.523, 3.092, 18.814], [4.428, 1.386, 15.839], [8.93, 6.435, 20.66], [3.182, 3.175, 17.316], [5.98, 1.558, 19.515], [5.486, 8.003, 15.887], [7.78, 6.381, 16.565], [6.462, 6.477, 20.466], [7.714, 1.102, 20.18], [1.049, 8.214, 18.063], [3.04, 4.789, 14.73], [0.896, 0.96, 12.218], [2.756, 9.67, 16.488], [6.782, 4.801, 16.316], [1.117, 2.8, 16.15], [4.464, 8.391, 11.58], [5.052, 9.938, 13.244], [5.866, 4.355, 19.513], [1.034, 4.73, 18.363], [0.164, 5.893, 16.38], [2.807, 6.914, 16.436], [1.172, 0.817, 18.02], [4.503, 6.619, 15.249]]}, "run_times": ["melt and quench of 2 cells with the learned potential PET-MAD, 64 runs (170 atoms): 3,307 to 7,091 s each on 4 vCPUs (AMD EPYC, Intel Xeon).", "r²SCAN relaxation, 127 runs (170 atoms): 112 to 1,051 s each on 16 vCPUs (AMD EPYC, Intel Xeon).", "HSE06 single point, 4 runs (170 atoms): 429 to 949 s each on 16 vCPUs (AMD EPYC, Intel Xeon)."]}